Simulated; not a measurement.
{"property": "core-level binding energies and their shifts (XPS)", "surface": "bare Ir(111)", "species": "Ir(EtCp)(cod) ((1,5-cyclooctadiene)(ethylcyclopentadienyl)iridium), adsorbed whole. Its Ir is bonded to 3 Ir of the surface; 1 of its C is bonded to 1 Ir of the surface. Within the adsorbate 4 Ir–C bonds opened.", "structure_from": "r²SCAN+rVV10 in our DFT code relaxed it, after a search with a learned potential. It's the lowest structure found in which the adsorbate stays whole, and its reactions, which may lead lower, weren't searched for. In that functional it lies at -1.78 eV from the clean slab and the free adsorbate.", "series": ["Core levels after adsorption of compounds of Ir on bare Ir(111), changing the ligands"], "slab": "The slab was cut from the bulk crystal, with 4 atomic layers. The lowest 2 are held at the bulk's places. Its pattern was then repeated in a wider cell. Here its cell has 101 Ir, 15 C and 21 H in all, on 1.59 nm², which makes 0.63 of the added species per nm².", "definition": "A binding energy is the energy that takes one electron out of that atom's core shell, with the other electrons relaxed and the nuclei held, as in the main line of an X-ray photoelectron spectrum (XPS). It counts from the Fermi level. For a shift from a gas, the clean face's work function is added. A shift is this line less the other, so that a positive one is a higher binding energy. Its initial-state part is the change in the depth of the shell's Kohn–Sham level without a hole, and its final-state part is the rest, which is negative where the hole is better screened. Satellites, multiplets and vibrations are left out.", "method": "Plane-wave PAW DFT in VASP 6.6.1, in r²SCAN, RPBE and PBEsol, all on that one structure, with a cutoff of 450 eV, real-space projectors, Gaussian smearing of 0.15 eV, a shifted 3×3 mesh, and the Coulomb kernel cut off across the vacuum. The PAW files are Ir, C and H. Each energy is the difference of two self-consistent total energies, with and without the hole (ΔSCF). The hole is spherical and has no spin, and the rest of the core is frozen. The runs have no spin. The electron goes to the Fermi level. Our own classical correction, for a charge and its mirror image with the calculated dipole, takes out the repulsion of the hole's periodic images. Charges are Bader's, from critic2, and count the hole's own. They're only a rough guide to a shift, since a hole makes its atom's basin swell, and the border between two atoms of one element moves easily. So a species' gain of Bader electrons overstates what the hole draws from the slab, most of all where its atom is bonded to the surface. A bond here is a distance within about 0.4 Å of the sum of two covalent radii.", "scale": "The calculation gives only differences, so each functional is made to match one measured line of each element, which no shift depends on: Ir 4f7/2 at 60.8 eV from the Fermi level in iridium (as given by the X-Ray Data Booklet); C 1s at 290.84 eV in CH4 gas (as given by Wang and Chong, 2025).", "known_errors": "Our lab check was on faces of metals, clean and with atoms or small molecules. r²SCAN missed 19 measured shifts of the substrate's own top atoms by 0.07 eV on average, or 20% of their mean size (RPBE by 0.06 eV and PBEsol by 0.06 eV), and by 0.1 at most, and had the right sign in 15 of the 15 of 0.2 eV or more. It missed 34 binding energies by 0.20 eV on average, or 0.05% (RPBE by 0.26 eV and PBEsol by 0.27 eV), and by 0.7 at most. In a change of those from one species or surface to another it missed by 0.29 eV, or 23% of the changes' mean size. That met our own marks. It had no case like this one, with such a species on this sort of substrate, so these values' errors may be larger. A transition metal's own line in a compound is less sure: r²SCAN missed 6 measured shifts of Ti, Cr, Fe and Co between gases by 0.45 eV on average, or 18% (HSE06 by 0.30 eV). On the molecules by which we chose the PAW files, r²SCAN's shifts differed on average from those of all-electron PySCF, whose whole core relaxes, by 0.05 eV for C (1%; 10 molecules; 0.03 eV in the final-state part alone). No all-electron calculation has tested the frozen core of Ir. In tests on Al, Cu or Ru, a line moved by 0.02 eV on average and 0.07 at most with the holes twice as far apart, at the same coverage (6 holes, in PBEsol); by 0.01 eV on average and 0.02 at most with a finer k-mesh (6 holes, in PBEsol); by 0.04 eV on average and 0.14 at most with a cutoff of 600 eV and exact projectors (6 holes, in r²SCAN). At the top of a tall species the holes' distance moved one by 0.11 eV. No thicker slab of a metal was tested. No shift of a surface species from a free molecule was checked against measurements, and such a one also has the error of the face's vacuum level. The lines are for this coverage, and include the field of the species in the other cells. In three PBEsol tests outside metals, a quarter of the coverage moved a line by 0.14 to 0.37 eV, or 14 to 27% of the species' change to the vacuum level. A line also depends on its structure: bonds 0.02 Å shorter moved one molecule's Hf 4f by 0.22 eV.", "doubts_on_the_structure": ["It counts as whole, but has 4 Ir–C bonds stretched by over 18%, and so has gone part of the way to a reaction."], "substrate": {"about": "Its own lines are of a hole in a supercell of 64 atoms of the bulk crystal, at the slab's calculated lattice. The scales' crystals have lattices of their own, so even a pure metal's line can differ a little from the one that sets its scale.", "binding_energy_eV": {"Ir 4f7/2": {"r²SCAN": 60.81, "RPBE": 60.81, "PBEsol": 60.81}}, "clean_face's_work_function_eV": {"r²SCAN": 5.56, "RPBE": 5.35, "PBEsol": 5.64}, "work_function_with_the_species_in_r²SCAN_eV": 4.16}, "lines": [{"line": "Ir 4f7/2", "atom": "Ir1", "which_is": "Ir in Ir(EtCp)(cod), bonded to 5 C, and to 3 Ir of the surface", "atoms_like_it_with_itself": 1, "bond_lengths_ang": {"C": [2.1, 2.16, 2.19, 2.21, 2.39], "surface Ir": [2.63, 2.64, 2.89]}, "height_over_the_clean_face's_outermost_heavy_atom_ang": 2.3, "binding_energy_eV": {"r²SCAN": 60.83, "RPBE": 60.77, "PBEsol": 60.73}, "shifts": [{"from": "the substrate's own line", "eV": {"r²SCAN": 0.02, "RPBE": -0.04, "PBEsol": -0.08}, "initial-state_part_in_r²SCAN_eV": -0.4, "final-state_part_in_r²SCAN_eV": 0.42}, {"from": "free Ir(EtCp)(cod)'s Ir bonded to 9 C", "eV": {"r²SCAN": -0.15, "RPBE": -0.28, "PBEsol": -0.07}, "initial-state_part_in_r²SCAN_eV": 2.46, "final-state_part_in_r²SCAN_eV": -2.61}], "in_r²SCAN": {"bader_charge_without_and_with_the_hole_e": [0.41, 0.2], "species'_gain_of_bader_electrons_with_the_hole": 1.03, "correction_for_the_hole's_images_already_included_eV": 0.0}}, {"line": "C 1s", "atom": "C2", "which_is": "C in Ir(EtCp)(cod), bonded to H and 2 C, and to Ir of the surface", "atoms_like_it_with_itself": 1, "bond_lengths_ang": {"H": [1.12], "C": [1.49, 1.52], "surface Ir": [2.14]}, "height_over_the_clean_face's_outermost_heavy_atom_ang": 2.2, "binding_energy_eV": {"r²SCAN": 283.63, "RPBE": 283.7, "PBEsol": 283.8}, "shifts": [{"from": "free Ir(EtCp)(cod)'s C bonded to H, 2 C and Ir (the one at 289.34 eV in r²SCAN, 1.44, 1.51 and 2.10 Å from its heavy neighbours)", "eV": {"r²SCAN": -0.15, "RPBE": -0.25, "PBEsol": -0.05}, "initial-state_part_in_r²SCAN_eV": 2.26, "final-state_part_in_r²SCAN_eV": -2.41}], "in_r²SCAN": {"bader_charge_without_and_with_the_hole_e": [-0.08, -1.03], "species'_gain_of_bader_electrons_with_the_hole": 0.86, "correction_for_the_hole's_images_already_included_eV": 0.0}}, {"line": "C 1s", "atom": "C3", "which_is": "C in Ir(EtCp)(cod), bonded to H, 2 C and Ir", "atoms_like_it_with_itself": 5, "bond_lengths_ang": {"H": [1.11], "C": [1.45, 1.45], "Ir": [2.16]}, "height_over_the_clean_face's_outermost_heavy_atom_ang": 2.9, "binding_energy_eV": {"r²SCAN": 283.49, "RPBE": 283.53, "PBEsol": 283.64}, "shifts": [{"from": "free Ir(EtCp)(cod)'s C bonded to H, 2 C and Ir (the one at 289.93 eV in r²SCAN, 1.43, 1.43 and 2.24 Å from its heavy neighbours)", "eV": {"RPBE": -0.96, "PBEsol": -0.75}, "initial-state_part_in_r²SCAN_eV": 1.53, "final-state_part_in_r²SCAN_eV": -2.4}], "in_r²SCAN": {"bader_charge_without_and_with_the_hole_e": [-0.15, -1.16], "species'_gain_of_bader_electrons_with_the_hole": 0.78, "range_of_the_like_atoms'_initial-state_shifts_from_this_one_eV": [-0.43, 0.03], "correction_for_the_hole's_images_already_included_eV": 0.0}}, {"line": "C 1s", "atom": "C4", "which_is": "C in Ir(EtCp)(cod), bonded to 2 H and 2 C", "atoms_like_it_with_itself": 5, "bond_lengths_ang": {"H": [1.1, 1.1], "C": [1.52, 1.52]}, "height_over_the_clean_face's_outermost_heavy_atom_ang": 3.0, "binding_energy_eV": {"r²SCAN": 284.08, "RPBE": 284.1, "PBEsol": 284.1}, "shifts": [{"from": "free Ir(EtCp)(cod)'s C bonded to 2 H and 2 C (the one at 289.83 eV in r²SCAN, 1.51 and 1.53 Å from its heavy neighbours)", "eV": {"r²SCAN": -0.19, "RPBE": -0.33, "PBEsol": -0.16}, "initial-state_part_in_r²SCAN_eV": 1.92, "final-state_part_in_r²SCAN_eV": -2.11}], "in_r²SCAN": {"bader_charge_without_and_with_the_hole_e": [0.02, -1.07], "species'_gain_of_bader_electrons_with_the_hole": 0.64, "range_of_the_like_atoms'_initial-state_shifts_from_this_one_eV": [-0.08, 0.18], "correction_for_the_hole's_images_already_included_eV": -0.01}}, {"line": "C 1s", "atom": "C5", "which_is": "C in Ir(EtCp)(cod), bonded to H and 2 C", "atoms_like_it_with_itself": 2, "bond_lengths_ang": {"H": [1.08], "C": [1.37, 1.43]}, "height_over_the_clean_face's_outermost_heavy_atom_ang": 5.2, "doubt": "The hole draws much of an electron from the slab, although it lies over 4 Å above the surface. That state may be weak in a spectrum, whose main line would then lie higher.", "binding_energy_eV": {"r²SCAN": 283.48, "RPBE": 283.48, "PBEsol": 283.57}, "shifts": [{"from": "free Ir(EtCp)(cod)'s C bonded to H, 2 C and Ir (the mean of 2 such atoms, at 289.98 eV in r²SCAN, which lie from 289.95 to 290.02)", "eV": {"r²SCAN": -0.94, "RPBE": -1.07}, "initial-state_part_in_r²SCAN_eV": 0.99, "final-state_part_in_r²SCAN_eV": -1.93}], "in_r²SCAN": {"bader_charge_without_and_with_the_hole_e": [-0.02, -1.26], "species'_gain_of_bader_electrons_with_the_hole": 0.83, "range_of_the_like_atoms'_initial-state_shifts_from_this_one_eV": [0.0, 0.2], "correction_for_the_hole's_images_already_included_eV": -0.03}}, {"line": "C 1s", "atom": "C6", "which_is": "C in Ir(EtCp)(cod), bonded to 3 H and C", "atoms_like_it_with_itself": 1, "bond_lengths_ang": {"H": [1.09, 1.09, 1.09], "C": [1.52]}, "height_over_the_clean_face's_outermost_heavy_atom_ang": 4.6, "doubt": "The hole draws much of an electron from the slab, although it lies over 4 Å above the surface. That state may be weak in a spectrum, whose main line would then lie higher.", "binding_energy_eV": {"r²SCAN": 284.63, "RPBE": 284.7, "PBEsol": 284.62}, "shifts": [{"from": "free Ir(EtCp)(cod)'s C bonded to 3 H and C", "eV": {"r²SCAN": -0.17, "RPBE": -0.25, "PBEsol": -0.11}, "initial-state_part_in_r²SCAN_eV": 1.26, "final-state_part_in_r²SCAN_eV": -1.43}], "in_r²SCAN": {"bader_charge_without_and_with_the_hole_e": [0.06, -1.09], "species'_gain_of_bader_electrons_with_the_hole": 0.59, "correction_for_the_hole's_images_already_included_eV": -0.08}}, {"line": "C 1s", "atom": "C7", "which_is": "C in Ir(EtCp)(cod), bonded to 3 C", "atoms_like_it_with_itself": 1, "bond_lengths_ang": {"C": [1.4, 1.43, 1.49]}, "height_over_the_clean_face's_outermost_heavy_atom_ang": 4.7, "doubt": "The hole draws much of an electron from the slab, although it lies over 4 Å above the surface. That state may be weak in a spectrum, whose main line would then lie higher.", "binding_energy_eV": {"r²SCAN": 283.3, "RPBE": 283.3, "PBEsol": 283.46}, "shifts": [{"from": "free Ir(EtCp)(cod)'s C bonded to 3 C and Ir", "eV": {"r²SCAN": -1.31, "RPBE": -1.43, "PBEsol": -1.22}, "initial-state_part_in_r²SCAN_eV": 1.29, "final-state_part_in_r²SCAN_eV": -2.6}], "in_r²SCAN": {"bader_charge_without_and_with_the_hole_e": [-0.05, -1.19], "correction_for_the_hole's_images_already_included_eV": -0.01}}, {"line": "Ir 4f7/2", "atom": "Ir8", "which_is": "surface Ir bonded to 9 Ir, and to C and Ir of the species", "atoms_like_it_with_itself": 1, "bond_lengths_ang": {"Ir": "2.72 to 2.87", "species C": [2.14], "species Ir": [2.89]}, "height_over_the_clean_face's_outermost_heavy_atom_ang": 0.2, "binding_energy_eV": {"r²SCAN": 60.51, "RPBE": 60.51, "PBEsol": 60.51}, "shifts": [{"from": "the substrate's own line", "eV": {"r²SCAN": -0.3, "RPBE": -0.3, "PBEsol": -0.3}, "initial-state_part_in_r²SCAN_eV": -0.47, "final-state_part_in_r²SCAN_eV": 0.17}], "in_r²SCAN": {"bader_charge_without_and_with_the_hole_e": [0.03, -0.13], "correction_for_the_hole's_images_already_included_eV": 0.0}}, {"line": "Ir 4f7/2", "atom": "Ir9", "which_is": "surface Ir bonded to 9 Ir, and to Ir of the species", "atoms_like_it_with_itself": 2, "bond_lengths_ang": {"Ir": "2.68 to 2.75", "species Ir": [2.63]}, "height_over_the_clean_face's_outermost_heavy_atom_ang": 0.0, "binding_energy_eV": {"r²SCAN": 60.43, "RPBE": 60.44, "PBEsol": 60.45}, "shifts": [{"from": "the substrate's own line", "eV": {"r²SCAN": -0.38, "RPBE": -0.37, "PBEsol": -0.36}, "initial-state_part_in_r²SCAN_eV": -0.43, "final-state_part_in_r²SCAN_eV": 0.05}], "in_r²SCAN": {"bader_charge_without_and_with_the_hole_e": [-0.11, -0.27], "range_of_the_like_atoms'_initial-state_shifts_from_this_one_eV": [0.0, 0.09], "correction_for_the_hole's_images_already_included_eV": 0.0}}], "agreement_of_the_functionals": {"shifts_whose_sign_they_agree_on": 7, "shifts_whose_sign_they_disagree_on": 0, "other_shifts_within_0.1_eV_of_zero_in_one_or_more": 3, "their_mean_span": "0.15 eV, or 33% of the shifts' mean size"}, "clean_face's_top_atoms'_binding_energies_in_r²SCAN_eV": ["Ir bonded to 9 Ir, 0.0 Å deep: 60.34", "Ir bonded to 12 Ir, 2.2 Å deep: 60.96"], "structure": {"about": "In Å, with z along the outward normal. The atoms with lines are numbered, and the rest of the species and the slab's nearest atoms follow.", "cell_ang": [[13.555, 0.0, 0.0], [-6.777, 11.739, 0.0], [0.0, 0.0, 23.0]], "atoms": ["Ir1 0.00 0.00 0.00", "C2 -0.26 2.78 -0.03", "C3 -0.33 -2.03 0.66", "C4 1.00 3.24 0.69", "C5 -0.67 -2.33 2.91", "C6 -4.17 -0.75 2.31", "C7 -1.80 -1.61 2.39", "Ir8 0.04 2.07 -2.02", "Ir9 -1.34 -0.29 -2.24", "C -1.62 -1.44 1.02", "C -3.01 -1.22 3.17", "C 0.21 -2.58 1.89", "H -2.42 -1.23 0.32", "H -3.31 -2.08 3.79", "H -2.73 -0.44 3.89", "H -3.91 0.12 1.70", "H -5.03 -0.47 2.93", "H -4.50 -1.54 1.62", "H -0.54 -2.61 3.95", "H 1.16 -3.09 1.96", "H -0.28 -2.71 -0.21", "C 2.13 2.22 0.77", "C -1.04 1.71 0.65", "C -1.14 1.77 2.17", "C 0.11 1.24 2.89", "C 0.91 0.32 1.99", "C 1.79 0.78 1.00", "H 2.72 2.27 -0.19", "H 2.86 2.53 1.52", "H 0.72 3.57 1.70", "H 1.39 4.14 0.19", "H -0.92 3.68 -0.15", "H -2.04 1.63 0.20", "H -2.00 1.16 2.46", "H -1.37 2.80 2.47", "H -0.19 0.68 3.78", "H 0.74 2.06 3.23", "H 1.13 -0.65 2.41", "H 2.59 0.10 0.70", "Ir 0.04 -2.66 -2.27", "Ir 2.78 2.07 -2.27", "Ir -1.32 4.42 -2.27", "Ir 1.41 4.43 -2.28", "Ir -2.70 2.05 -2.28", "Ir 1.41 -0.28 -2.21", "Ir -4.03 -0.29 -2.27", "Ir -1.32 -1.84 -4.43", "Ir -2.67 0.51 -4.45", "Ir -2.69 -2.64 -2.27", "Ir 0.04 0.50 -4.42", "Ir -1.30 2.83 -4.42", "Ir 1.38 2.84 -4.42", "Ir -1.32 -4.99 -2.27", "Ir -2.66 -7.32 -2.27", "Ir 4.12 -0.29 -2.27", "Ir 5.47 2.06 -2.27", "Ir 1.40 -4.99 -2.27"]}, "run_times": ["the ground state of a slab in VASP, in PBEsol and then RPBE and then r²SCAN (137 atoms): 6,250 s on 16 vCPUs (Intel Xeon).", "a core hole of a slab in VASP, in PBEsol and then RPBE and then r²SCAN, 9 runs (137 atoms): 4,921 to 7,471 s each on 16 vCPUs (AMD EPYC, Intel Xeon)."]}